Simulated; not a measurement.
{"material": "Pb(111) on WSi₂(101) (molybdenum disilicide structure)", "family": "metal films on silicides and a germanide", "design": {"metal": "Pb(111)", "substrate": "WSi2(101)"}, "interface": "Pb(111) on WSi₂(101) (molybdenum disilicide structure)", "metal_structure": "fcc", "model": "A clean film on a clean face, at 0 K. It is strained to a common cell with at least six of its atoms to a layer, and never to a smaller one or a multiple of that, even where the two lattices match, so it usually meets the face at many different sites. The work of adhesion is the work to part them, or twice the metal's surface energy if that is less. The contact angle follows from it by the Young–Dupré equation.", "method": "r²SCAN+rVV10 with PAW at 450 eV, in the DFT code. The learned potential PET-MAD searched for the face's reconstruction and the film's placing, and DFT relaxed the lowest that it found, with the ceramic's lower half held and the film's outer layers rigid. There is no dipole correction. Each material's crystal and surface energy, and an insulator's band edges, were calculated once beforehand, and aren't among this design's timed runs.", "check_against_measurements": {"summary": "No measurement of wetting was found for these crystals, so the values are unchecked. On insulating oxides and halides, the same method's changes were 0.73 J/m² off, against 0.84 for predicting none.", "properties": {}}, "work_of_adhesion_J_per_m2": 0.93, "work_to_part_J_per_m2": 1.38, "work_to_part_before_sides_relax_J_per_m2": 1.61, "work_to_part_by_PET_MAD_J_per_m2": 1.17, "given_back_as_sides_relax_J_per_m2": {"film": 0.22, "ceramic": 0.01}, "contact_angle_degrees": 0, "metal_surface_energy_J_per_m2": 0.47, "ceramic_surface_energy_mean_of_both_faces_J_per_m2": 2.57, "first_layer_above_highest_ceramic_atom_angstrom": 2.34, "first_layer_to_nearest_ceramic_atom": {"Pb–Si": {"least_angstrom": 2.81, "mean_angstrom": 2.91, "film_atoms": 9, "film_atoms_near_the_least": 9, "near_means_within_angstrom": 0.35}, "Pb–W": {"least_angstrom": 3.07, "mean_angstrom": 3.47, "film_atoms": 9, "film_atoms_near_the_least": 5, "near_means_within_angstrom": 0.35}}, "in_the_top_angstrom_of_a_cell_of_the_bare_face": "1 Si and 1 W", "area_angstrom2": 94.6, "film_principal_strains": [0.0144, -0.0253], "angle_as_laid_between_film_shortest_in_plane_bond_and_face_shortest_repeat_degrees": 7.9, "k_mesh": [3, 3, 1], "crystals": ["WSi₂ is indexed in I4/mmm, with a = 3.205 Å, c = 7.796 Å, as DFT relaxed it. It started from the Crystallography Open Database's entry 1532195, which PET-MAD relaxed first."], "structure_relaxed_by_PET_MAD": {"cell_angstrom": [[-6.788, -5.992, 0.0], [5.6, -8.988, 0.0], [0.0, 0.0, 29.927]], "elements": ["Si", "Si", "Si", "Si", "Si", "Si", "Si", "W", "W", "W", "W", "W", "W", "W", "Si", "Si", "Si", "Si", "Si", "Si", "Si", "Si", "Si", "Si", "Si", "Si", "Si", "Si", "W", "W", "W", "W", "W", "W", "W", "Si", "Si", "Si", "Si", "Si", "Si", "Si", "Si", "Si", "Si", "Si", "Si", "Si", "Si", "W", "W", "W", "W", "W", "W", "W", "Si", "Si", "Si", "Si", "Si", "Si", "Si", "Pb", "Pb", "Pb", "Pb", "Pb", "Pb", "Pb", "Pb", "Pb", "Pb", "Pb", "Pb", "Pb", "Pb", "Pb", "Pb", "Pb", "Pb", "Pb", "Pb", "Pb", "Pb", "Pb", "Pb", "Pb", "Pb", "Pb", "Pb", "Pb", "Pb", "Pb", "Pb", "Pb", "Pb", "Pb", "Pb"], "positions_angstrom": [[-3.314, -10.742, 5.5], [-2.175, -7.746, 5.5], [0.104, -1.754, 5.5], [-1.035, -4.75, 5.5], [0.056, -13.738, 5.5], [1.195, -10.742, 5.5], [2.334, -7.746, 5.5], [-1.094, -9.873, 6.45], [0.045, -6.877, 6.45], [-4.464, -6.877, 6.45], [1.184, -3.881, 6.45], [-3.324, -3.881, 6.45], [3.415, -9.873, 6.45], [-2.234, -12.869, 6.45], [-3.381, -9.003, 7.328], [-2.241, -6.007, 7.328], [-6.75, -6.007, 7.328], [-1.102, -3.011, 7.328], [-0.011, -11.999, 7.328], [1.128, -9.003, 7.328], [2.268, -6.007, 7.328], [-2.262, -11.143, 8.339], [-1.122, -8.147, 8.339], [1.156, -2.155, 8.339], [0.017, -5.151, 8.339], [-4.492, -5.151, 8.339], [2.247, -11.143, 8.339], [3.386, -8.147, 8.339], [0.0, -10.288, 9.342], [1.139, -7.292, 9.342], [-3.37, -7.292, 9.342], [2.279, -4.296, 9.342], [-2.23, -4.296, 9.342], [-1.091, -1.3, 9.342], [-1.139, -13.284, 9.342], [-2.259, -9.436, 10.335], [-1.123, -6.44, 10.328], [-5.629, -6.427, 10.343], [0.018, -3.435, 10.331], [1.113, -12.416, 10.355], [2.251, -9.429, 10.358], [3.39, -6.44, 10.347], [-1.118, -11.567, 11.343], [0.011, -8.588, 11.337], [-4.504, -8.589, 11.321], [1.144, -5.599, 11.32], [-3.362, -5.584, 11.322], [-2.213, -2.575, 11.331], [4.533, -8.56, 11.336], [-3.403, -10.727, 12.256], [-2.266, -7.73, 12.246], [0.03, -1.724, 12.252], [-1.122, -4.731, 12.241], [-0.008, -13.702, 12.268], [1.134, -10.71, 12.281], [2.257, -7.72, 12.274], [-1.195, -9.842, 13.184], [-0.077, -6.854, 13.154], [-4.557, -6.849, 13.16], [1.063, -3.863, 13.137], [-3.38, -3.842, 13.172], [3.382, -9.814, 13.178], [-2.293, -12.823, 13.193], [-2.642, -13.954, 15.806], [-7.586, -16.737, 15.838], [-5.867, -13.695, 15.638], [-0.801, -16.916, 15.372], [-6.071, -19.902, 15.478], [-4.4, -16.922, 15.623], [1.422, -19.79, 15.333], [-3.941, -22.756, 15.298], [-2.507, -19.785, 15.283], [-4.449, -15.049, 18.735], [-2.804, -12.025, 18.671], [-7.944, -14.984, 18.657], [-2.576, -18.067, 18.592], [-0.926, -15.089, 18.674], [-6.082, -18.08, 18.726], [-0.705, -20.986, 18.554], [0.949, -18.045, 18.456], [-4.216, -21.05, 18.534], [-6.306, -16.019, 21.567], [-4.666, -13.023, 21.567], [-3.025, -10.026, 21.567], [-4.44, -19.015, 21.567], [-2.799, -16.019, 21.567], [-1.159, -13.023, 21.567], [-2.573, -22.011, 21.567], [-0.933, -19.015, 21.567], [0.708, -16.019, 21.567], [-2.875, -14.021, 24.427], [-8.022, -17.017, 24.427], [-6.382, -14.021, 24.427], [-1.008, -17.017, 24.427], [-6.155, -20.014, 24.427], [-4.515, -17.017, 24.427], [0.858, -20.014, 24.427], [-4.289, -23.01, 24.427], [-2.648, -20.014, 24.427]]}, "structure_relaxed_by_DFT": {"cell_angstrom": [[-6.788, -5.992, 0.0], [5.6, -8.988, 0.0], [0.0, 0.0, 29.927]], "elements": ["Si", "Si", "Si", "Si", "Si", "Si", "Si", "W", "W", "W", "W", "W", "W", "W", "Si", "Si", "Si", "Si", "Si", "Si", "Si", "Si", "Si", "Si", "Si", "Si", "Si", "Si", "W", "W", "W", "W", "W", "W", "W", "Si", "Si", "Si", "Si", "Si", "Si", "Si", "Si", "Si", "Si", "Si", "Si", "Si", "Si", "W", "W", "W", "W", "W", "W", "W", "Si", "Si", "Si", "Si", "Si", "Si", "Si", "Pb", "Pb", "Pb", "Pb", "Pb", "Pb", "Pb", "Pb", "Pb", "Pb", "Pb", "Pb", "Pb", "Pb", "Pb", "Pb", "Pb", "Pb", "Pb", "Pb", "Pb", "Pb", "Pb", "Pb", "Pb", "Pb", "Pb", "Pb", "Pb", "Pb", "Pb", "Pb", "Pb", "Pb", "Pb", "Pb"], "positions_angstrom": [[-3.314, -10.742, 5.5], [-2.175, -7.746, 5.5], [0.104, -1.754, 5.5], [-1.035, -4.75, 5.5], [0.056, -13.738, 5.5], [1.195, -10.742, 5.5], [2.334, -7.746, 5.5], [-1.094, -9.873, 6.45], [0.045, -6.877, 6.45], [-4.464, -6.877, 6.45], [1.184, -3.881, 6.45], [-3.324, -3.881, 6.45], [3.415, -9.873, 6.45], [-2.234, -12.869, 6.45], [-3.381, -9.003, 7.328], [-2.241, -6.007, 7.328], [-6.75, -6.007, 7.328], [-1.102, -3.011, 7.328], [-0.011, -11.999, 7.328], [1.128, -9.003, 7.328], [2.268, -6.007, 7.328], [-2.262, -11.143, 8.339], [-1.122, -8.147, 8.339], [1.156, -2.155, 8.339], [0.017, -5.151, 8.339], [-4.492, -5.151, 8.339], [2.247, -11.143, 8.339], [3.386, -8.147, 8.339], [0.0, -10.288, 9.342], [1.139, -7.292, 9.342], [-3.37, -7.292, 9.342], [2.279, -4.296, 9.342], [-2.23, -4.296, 9.342], [-1.091, -1.3, 9.342], [-1.139, -13.284, 9.342], [-2.256, -9.435, 10.335], [-1.117, -6.441, 10.331], [-5.622, -6.432, 10.336], [0.025, -3.441, 10.33], [1.117, -12.42, 10.346], [2.254, -9.43, 10.347], [3.393, -6.437, 10.339], [-1.134, -11.561, 11.35], [-0.003, -8.579, 11.348], [-4.515, -8.586, 11.337], [1.132, -5.591, 11.339], [-3.37, -5.579, 11.334], [-2.223, -2.57, 11.337], [4.521, -8.557, 11.34], [-3.43, -10.722, 12.238], [-2.288, -7.72, 12.23], [0.005, -1.711, 12.229], [-1.141, -4.718, 12.223], [-0.037, -13.687, 12.246], [1.102, -10.697, 12.261], [2.23, -7.714, 12.248], [-1.236, -9.836, 13.182], [-0.1, -6.852, 13.165], [-4.584, -6.837, 13.155], [1.039, -3.856, 13.151], [-3.402, -3.827, 13.165], [3.349, -9.804, 13.18], [-2.33, -12.815, 13.192], [-2.687, -13.868, 15.863], [-7.525, -16.6, 15.848], [-5.881, -13.601, 15.672], [-0.845, -16.811, 15.33], [-6.145, -19.802, 15.42], [-4.37, -16.874, 15.678], [1.425, -19.682, 15.367], [-3.99, -22.654, 15.315], [-2.504, -19.712, 15.284], [-4.441, -15.019, 18.764], [-2.804, -11.97, 18.718], [-7.973, -14.942, 18.7], [-2.613, -18.11, 18.654], [-0.96, -15.106, 18.735], [-6.096, -18.069, 18.762], [-0.741, -20.979, 18.618], [0.889, -18.037, 18.43], [-4.276, -21.064, 18.472], [-6.287, -16.024, 21.514], [-4.647, -13.028, 21.514], [-3.007, -10.032, 21.514], [-4.421, -19.02, 21.514], [-2.78, -16.024, 21.514], [-1.14, -13.028, 21.514], [-2.554, -22.017, 21.514], [-0.914, -19.02, 21.514], [0.726, -16.024, 21.514], [-2.856, -14.027, 24.375], [-8.003, -17.023, 24.375], [-6.363, -14.027, 24.375], [-0.989, -17.023, 24.375], [-6.137, -20.019, 24.375], [-4.496, -17.023, 24.375], [0.877, -20.019, 24.375], [-4.27, -23.015, 24.375], [-2.63, -20.019, 24.375]]}, "work_of_adhesion_is_capped": "The calculated work to part is larger than the metal's own work of cohesion, so the work of adhesion is the latter. The work to part is the interface's, and a margin of under about 0.1 J/m² doesn't settle which would break first.", "run_times": ["search of a film's placings with PET-MAD (99 atoms): 82 s on 16 vCPUs (AMD EPYC).", "r²SCAN+rVV10 relaxation of a slab, 5 runs (36 to 99 atoms): 27 to 620 s each on 16 vCPUs (AMD EPYC, Intel Xeon)."]}